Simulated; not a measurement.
{"film": "amorphous In–Zn oxide (In:Zn = 2:1)", "defect": "an added H₂ molecule", "series": "H₂ molecules in amorphous In–Zn oxide (In:Zn = 2:1), from site to site", "method": "Plane-wave PAW DFT in our DFT code, at the one k-point (¼, ¼, ¼) and at the film's own fixed lattice. r²SCAN found the structures, with the middle of a smooth cutoff at 330 eV in the searches and then at 540 eV. HSE06, DD-PBE0 and HISS are single points at those structures, at 510 eV. DD-PBE0 has 1/ε∞ = 0.246 of exact exchange, by the film's calculated ε∞, and HISS is a double range-separated hybrid. An even number of electrons was relaxed without spin, and then tested for a lower magnetic state in r²SCAN, but in the hybrids only at saddles with a narrow gap. \"HSE06, relaxed\" is no single point, but has each structure converged again in HSE06. At each charge DFT relaxed starting structures about the site, and for a full shell that stayed there a learned potential proposed more. The lowest form at the site was taken, which needn't be the lowest in the cell. Where hops were searched, it then settled, step by step, into any lower minimum that it reaches with its electrons kept, either over less than 0.2 eV or, if that minimum is no hop away, by a way no higher than its lowest hop. Values are for the settled form unless they say otherwise. Only intact H₂ was searched, and a split pair may lie lower. Its turning is treated as a harmonic vibration, which is crude in a wide void. A formation energy has the Fermi level at the conduction edge, counts O from ½O₂ and H from ½H₂ at rest, and has Kumagai and Oba's correction for a charge's images. A level (q/q′) is the Fermi level at which those charges tie. Levels are counted from the same method's conduction edge in the perfect cell, with its atoms at rest, so a negative one is in the gap and a positive one in the band. That edge is at Γ, from a 2×2×2 mesh. Electrons that spread over more than a quarter of the atoms are the band's, and give no value. Atoms' shares and charges, lengths and harmonic wavenumbers are r²SCAN's. A free energy adds the ideal gas and three modes for each atom that comes or goes, and no other change in the film's vibrations or edges. To see whether the glass itself had relaxed, each full shell's form was undone, with any missing O put back in the best of up to 25 holes. A form one hop away wasn't, and may include such a gain. It's the end of one of the lowest few hops, and others may end lower. In, Ga and Zn count as bonded to O within 2.65, 2.35 and 2.5 Å, and to H within 2.45, 2.2 and 2.25. A bond to O is broken or made if it passes that by 0.15 Å on both sides. Coordinates are in Å from the O, the vacant site, the H or the middle of two H.", "film's_making": "The film is modelled by 8 cubic, periodic and stoichiometric cells of 168 atoms, with no surface and no hydrogen of their own. A learned potential cooled each from a melt, at 30 K/ps from 1,900 to 700 K, at no pressure. Most compositions were cooled more slowly, but those like this one then tend to crystallise. r²SCAN relaxed the cells to zero pressure, though a cube keeps a shear stress of about 1 GPa, and aged them: it put a vacancy (neutral, and +2) or a proton at each O, or a hydride beside each metal atom, relaxed, undid that and relaxed again, and kept any form that was over 0.04 eV lower with no O–O or metal–metal bond. A wider search can still find lower ones. A sputtered or ALD film isn't made so, and its structure may differ.", "known_errors": "At 34 sites r²SCAN's search was repeated with twice the effort and another seed. Of their 60 forms, 49 kept their energy within 0.05 eV. Seven came out lower, by up to 0.4 eV (about 30% of r²SCAN's gap), and four higher, by up to 0.75. Forms in five compositions were relaxed again in cells eight times as large, in r²SCAN at the lower cutoff and with no new search. Some bare vacancies then gave their electrons to the band, and fell by 0.4 to 1.5 eV (30% of r²SCAN's gap or more), so the small cell can hold forms that a film wouldn't. They were all three neutral ones whose filled level lay within 0.3 eV of the conduction edge, three of 13 from there to 0.7, and seven of nine at +1 within 0.6, but none of 13 deeper forms. With electrons kept at the defect, 39 levels moved by 0.05 eV (root mean square; 4% of that gap), and 81 formation energies by 0.06, but 20 others, in which more than five atoms move over 0.5 Å, by 0.18 (15%). At the same structures, 16 r²SCAN levels differed in VASP by 0.04 eV, and 40 formation energies by 0.07 (root mean squares; 3 and 5% of the gap). From each method's conduction edge, 29 levels lay on average 0.57 eV higher in r²SCAN than in the RPA with G₀W₀'s edge, and 0.40 higher in HSE06 (19 and 14% of G₀W₀'s gap). DD-PBE0's and HISS's differed from the RPA's by 2 and 5% of it (root mean squares), though their gaps are 17% wider.", "lab_check": "We found no measured energy of H₂ in such a film, so that is unchecked. In crystalline ZnO, r²SCAN's harmonic H–H stretch was 1.4% under the one that measured lines imply.", "cell": {"atoms": "In48 Zn24 O96", "side_Å": 13.05, "film's_density_g/cm³": 6.48}, "site": "cell 1, site 114, an O that was chosen beside its cell's widest void", "cell's_gap_eV": {"r²SCAN": 0.94, "HSE06": 1.98, "DD-PBE0": 2.62, "HISS": 2.84, "HSE06, relaxed": 2.05}, "charges": [{"charge": "0", "starting_structures": "33, of which 4 went to another place or bonding", "hydrogen_is": "one H on metal and a hydroxyl", "hydrogen": [{"nearest_O_Å": 0.975, "next_O_Å": 2.6, "between_those_O_Å": 2.89, "nearest_O's_metals": "In at 2.22 Å (5 O), In at 2.30 Å (5 O), In at 2.44 Å (6 O)", "other_H_Å": 1.701, "Bader_charge_e": 0.57}, {"nearest_O_Å": 2.583, "its_metals": "Zn at 1.70 Å (3 O), In at 2.15 Å (5 O)", "other_H_Å": 1.701, "Bader_charge_e": -0.47}], "from_the_chosen_site_Å": 3.25, "film's_change": {"furthest_move": "Zn by 0.76 Å", "move_over_0.5_Å": "1 Zn", "bonds_broken": "2 Zn–O"}, "atoms_within_3.5_Å_xyz": "H 0.73 -0.43 -0.04; H -0.73 0.43 0.04; O 1.71 -0.42 0.03; Zn -1.01 1.25 -1.41; In -1.98 -1.31 -0.08; O 0.58 0.49 -2.47; In 2.03 1.84 0.27; O -1.16 -1.83 1.92; O -0.66 -2.52 -1.31; O -2.11 -0.31 -2.08; Zn -0.40 -1.15 -2.79; O 0.62 2.96 1.26; In 2.60 -0.97 1.98; O 2.38 1.07 2.26", "H's_wavenumbers_cm⁻¹": [3527, 1299, 898, 819, 688, 672], "formation_energy_eV": {"r²SCAN": -0.43, "HSE06": -0.41, "DD-PBE0": -0.42, "HISS": -0.47, "HSE06, relaxed": -0.41}, "to_add_for_a_free_energy_eV": {"for its H, against 0.05 bar of H₂": {"100 °C": 0.72, "250 °C": 0.96, "400 °C": 1.21}}}], "notes": ["At charge 0, it settled outside the places or the bonding that were searched, and the values are for where it went."], "note_on_the_runs": "A run of rough relaxations has up to four, with the time of all and the steps of the longest.", "run_times": ["rough r²SCAN relaxations of a search, in our DFT code, 11 runs (168 to 170 atoms): 58 to 946 s each on 4 vCPUs (AMD EPYC).", "relaxations with a learned potential, and not DFT (170 atoms): 5 s on one shared H100.", "rough r²SCAN relaxations of a search, in our DFT code (168 atoms): 79 s on 8 vCPUs (AMD EPYC).", "r²SCAN relaxation and single point, in our DFT code, 2 runs (168 to 170 atoms): 205 to 217 s each on 8 vCPUs (AMD EPYC).", "single points in HSE06, DD-PBE0, HISS, with the search for lower states, in our DFT code (170 atoms): 54 s on one H100.", "HSE06 relaxation and single point, in our DFT code, 2 runs (168 to 170 atoms): 25 to 27 s each on one H200.", "r²SCAN force constants by finite differences, in our DFT code (170 atoms): 983 s on 8 vCPUs (Intel Xeon).", "the molecule H₂ in each method, in our DFT code (2 atoms): 141 s on 8 vCPUs (AMD EPYC).", "single points in HSE06, DD-PBE0, HISS, with the search for lower states, in our DFT code (168 atoms): 57 s on one H200.", "single points in r²SCAN, HSE06, DD-PBE0, HISS, with the search for lower states, in our DFT code (168 atoms): 126 s on one H200.", "single points in HSE06, with the search for lower states, in our DFT code (168 atoms): 40 s on one H200."]}